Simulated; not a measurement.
{"material": "amorphous SiO₂/largely crystalline HfO₂ with an oxide layer of 50% Pr and 50% Ti, at 3.6×10¹⁴ cations/cm²", "family": "thinner and thicker dipole layers between amorphous silica and largely crystalline hafnia", "design": {"dopant": "Pr", "codopant": "Ti", "share": 50, "cations": 4}, "added_cations_1e14_per_cm2": {"Pr": 1.81, "Ti": 1.81}, "method": "Learned potentials made this structure. NEP89 quenched the two films, and PET-MAD relaxed them, and then, with every mass set to 25 u, melted the middle of the stack at 5000 K, held it at 3200 K for 4.5 ps, cooled it to 1400 K in 9 ps and then to 100 K, and relaxed it. r²SCAN in our DFT code at 500 eV (PAW, Γ point, dipole correction) then relaxed it for up to 12 steps, towards 0.12 eV/Å. Atoms tagged 0 stayed where the potentials put them, and those tagged 2 moved as one body. The undoped stacks' and crystalline oxides' values were calculated beforehand in our DFT code, with the same PAW files. A threshold shift is the vacuum step of a blank, which is the same stack with a layer of HfO₂, less this stack's. The learned potential is poor for open 4f shells, so it melted La in place of Pr, and only the DFT relaxation tells the two apart. There Pr is trivalent, with its 4f electrons held in the core, so their levels are left out of the gap. The blank's layer has as many cations as this one. What HSE06 adds to the blank is taken from a blank with eight. No cell was tested for whether bonds still join the silica to the hafnia.", "check_against_measurements": "At this dose the method failed its check. With La, Al and Y, mean shifts from the blank were 0.165 V off, where predicting no shift gives 0.166, though the three came out in the measured order. From the stack with no layer, which wasn't the check's zero, they were 0.05 V off. The measured values were interpolated or scaled from other doses, and the other elements and quantities are unchecked at this one. No measured shift was compared for Pr. Measured with Ti alone, in other stacks: about +0.25 V for 1 nm of its oxide (Maeng et al., Applied Physics Letters 96, 082905, 2010).", "limits": "There is no silicon channel, gate metal or fixed charge, and the layer was put at the interface by hand. The potentials have no explicit long-range electrostatics. PET-MAD's energies favour large dipoles more than r²SCAN's do, so it probably exaggerates differences between layers. The slab's free faces can set its gap. The melt's height is fixed by an assumed volume for each oxide, which the added thickness mostly repeats.", "note": "This is one small glass. Its step scatters from glass to glass by 0.6 to 1.2 V, depending on the layer, so only the mean of many is a prediction. A state's shares are as our DFT code divides it among the atoms, and another division would give other shares.", "caution": "Some of these results are doubtful; see the notes after them.", "zero_of_the_shifts": "The blank only adds HfO₂ to HfO₂, which should shift nothing, yet its vacuum step lies 0.21 ± 0.05 V from that of the stack with no layer, for an unknown cause. So the zero of these shifts is unsure by about that much, and those from the blank were mostly more negative than the measured ones.", "threshold_shift_of_all_cells_V": {"mean": -0.266, "standard_error": 0.067, "cells": 128, "mean_from_the_stack_with_no_layer": -0.053}, "r2SCAN": {"vacuum_step_hafnia_less_silica_eV": -1.371, "slab_gap_eV": 3.872, "highest_filled_state_shares": {"Si": 0.02, "O": 0.95, "Hf": 0.03, "Ti": 0.0, "Pr": 0.01}, "lowest_empty_state_shares": {"Si": 0.0, "O": 0.28, "Hf": 0.18, "Ti": 0.54, "Pr": 0.0}, "threshold_shift_V": 0.44, "largest_force_left_eV_per_angstrom": 0.113, "dopants": {"Pr": {"effective_coordination_number": 4.24, "oxygen_bond_angstrom": 2.391, "share_of_its_oxygens_on_Si": 0.11, "share_of_its_oxygens_on_Hf": 0.89}, "Ti": {"effective_coordination_number": 4.02, "oxygen_bond_angstrom": 1.834, "share_of_its_oxygens_on_Si": 0.44, "share_of_its_oxygens_on_Hf": 0.56}}, "Si_O_Si_bridges": 43, "oxygens_on_one_Si": 10, "O_O_bonds": 0}, "structure_from_the_learned_potentials": {"cell_angstrom": [10.5, 10.5, 28.0], "elements": "Si O Si O O Si Si O Si O O O O Si O Si O O O O Si O Si O O Si Si Si O O O O Si O O Si O O O Si O O O Si O Si O O O O O O O Si Si O O O O O O O Si Si Si O Si O O Si O O O Hf O O O Hf Hf O Hf O O O O O O O O O O Hf O O O Hf O O O Hf O O O O O Hf O O O Hf O Hf O Hf Hf O Hf O O O O O Hf Hf O Hf Hf O O O Hf O Hf Hf O O Hf O O O Hf O Hf Hf O O Ti O O Pr Ti O O O Pr", "tags": "00001100011011111111101000011110101011010100110101001100111000000000110012211121221212212221111111212211222122122122121112221111221221122122211111111111111", "positions_angstrom": [[4.75, 7.036, 8.684], [2.42, 5.132, 5.938], [0.911, 1.338, 6.203], [9.968, 1.146, 5.434], [8.779, 0.542, 12.183], [7.387, 5.658, 9.37], [4.015, 5.354, 6.316], [6.361, 6.863, 8.894], [9.177, 10.267, 5.867], [10.107, 8.184, 9.65], [6.483, 1.692, 14.533], [8.077, 5.046, 8.037], [10.226, 4.245, 13.268], [4.342, 0.582, 11.095], [4.999, 3.881, 12.086], [0.704, 8.541, 12.492], [3.157, 4.268, 10.228], [9.816, 7.753, 12.183], [4.573, 0.775, 9.497], [2.124, 8.781, 9.424], [1.754, 4.663, 9.489], [4.184, 5.686, 7.925], [2.996, 8.373, 10.722], [8.884, 2.545, 8.149], [4.571, 6.675, 5.528], [6.017, 2.934, 6.291], [1.333, 4.062, 6.532], [7.816, 2.529, 14.176], [1.99, 7.746, 11.845], [7.791, 8.846, 10.796], [3.596, 9.695, 11.387], [9.097, 10.41, 7.507], [0.724, 3.676, 12.162], [2.568, 8.235, 5.547], [3.471, 1.858, 11.541], [8.727, 3.839, 7.176], [0.687, 10.022, 11.813], [7.145, 1.085, 9.686], [7.56, 3.459, 6.086], [9.011, 7.774, 10.761], [10.188, 4.301, 6.538], [7.505, 3.104, 12.636], [1.618, 2.688, 5.697], [0.97, 7.788, 8.9], [1.433, 6.237, 9.166], [10.235, 0.774, 11.501], [4.386, 8.223, 7.624], [0.49, 2.05, 12.123], [6.209, 0.022, 7.543], [9.909, 0.832, 9.934], [0.701, 8.116, 7.365], [10.209, 9.089, 5.347], [0.631, 4.195, 10.607], [3.532, 3.482, 11.604], [6.171, 10.5, 5.913], [0.667, 1.459, 7.803], [8.493, 6.325, 10.332], [2.315, 3.854, 12.658], [4.117, 7.335, 10.158], [5.818, 1.536, 5.452], [7.659, 10.104, 5.337], [1.819, 3.884, 8.053], [4.148, 8.184, 6.001], [5.887, 1.155, 8.653], [1.2, 8.951, 6.061], [4.926, 4.071, 5.898], [9.696, 1.158, 8.393], [5.078, 9.391, 5.412], [6.77, 4.451, 10.287], [6.582, 4.246, 11.903], [1.77, 10.483, 6.073], [5.759, 2.565, 7.862], [8.729, 6.484, 15.419], [4.242, 2.557, 22.239], [0.242, 9.561, 20.65], [8.91, 5.649, 17.941], [6.506, 5.916, 16.953], [5.688, 9.65, 18.519], [6.908, 7.807, 21.136], [0.898, 6.245, 16.695], [4.245, 6.056, 22.238], [3.099, 0.808, 22.66], [1.15, 4.371, 18.934], [5.541, 7.806, 22.608], [4.143, 4.38, 18.108], [0.244, 6.059, 20.65], [5.493, 9.56, 20.652], [8.968, 2.869, 18.247], [0.289, 4.307, 22.605], [8.018, 2.557, 20.847], [8.021, 6.058, 20.845], [5.232, 6.052, 18.522], [6.816, 7.716, 19.011], [9.612, 8.259, 17.954], [0.554, 3.442, 16.236], [7.708, 4.008, 17.369], [5.188, 4.708, 14.831], [1.484, 0.9, 19.057], [8.349, 4.307, 22.658], [0.26, 6.201, 18.568], [5.49, 2.558, 20.652], [3.1, 7.808, 22.66], [1.601, 9.3, 16.635], [6.21, 7.631, 14.746], [0.239, 2.556, 20.647], [9.494, 2.556, 22.235], [3.098, 4.308, 22.663], [4.533, 7.88, 17.826], [5.54, 4.306, 22.608], [9.497, 9.556, 22.238], [6.589, 0.858, 19.089], [9.493, 6.056, 22.235], [0.292, 0.808, 22.607], [10.252, 5.036, 15.129], [1.657, 4.308, 21.134], [2.77, 9.558, 20.848], [0.634, 9.648, 18.302], [5.493, 6.057, 20.651], [4.464, 9.867, 15.243], [6.688, 9.123, 16.862], [6.554, 4.26, 19.031], [8.351, 0.809, 22.663], [4.244, 9.558, 22.237], [6.907, 0.807, 21.137], [6.936, 5.62, 12.659], [7.99, 7.484, 17.169], [6.796, 5.761, 14.598], [6.133, 2.681, 16.941], [2.768, 2.558, 20.849], [2.771, 6.056, 20.848], [4.944, 1.249, 15.691], [5.54, 0.809, 22.609], [1.657, 0.807, 21.133], [1.704, 7.657, 15.474], [1.451, 7.806, 19.048], [8.019, 9.558, 20.854], [1.659, 7.807, 21.134], [4.49, 0.75, 17.728], [8.35, 7.805, 22.662], [0.291, 7.809, 22.606], [6.906, 4.307, 21.134], [8.008, 3.943, 15.193], [0.36, 2.54, 18.296], [5.129, 2.548, 18.605], [3.575, 7.124, 15.446], [5.746, 0.415, 11.894], [4.986, 8.289, 15.854], [10.385, 0.772, 17.184], [3.262, 2.145, 15.334], [3.158, 4.504, 15.448], [7.37, 0.075, 11.172], [0.879, 8.861, 14.06], [1.313, 5.954, 14.353], [9.178, 1.744, 14.488], [0.669, 1.031, 15.125]]}, "structure_after_r2SCAN": {"cell_angstrom": [10.5, 10.5, 28.0], "elements": "Si O Si O O Si Si O Si O O O O Si O Si O O O O Si O Si O O Si Si Si O O O O Si O O Si O O O Si O O O Si O Si O O O O O O O Si Si O O O O O O O Si Si Si O Si O O Si O O O Hf O O O Hf Hf O Hf O O O O O O O O O O Hf O O O Hf O O O Hf O O O O O Hf O O O Hf O Hf O Hf Hf O Hf O O O O O Hf Hf O Hf Hf O O O Hf O Hf Hf O O Hf O O O Hf O Hf Hf O O Ti O O Pr Ti O O O Pr", "tags": "00001100011011111111101000011110101011010100110101001100111000000000110012211121221212212221111111212211222122122122121112221111221221122122211111111111111", "positions_angstrom": [[4.75, 7.036, 8.684], [2.42, 5.132, 5.938], [0.911, 1.338, 6.203], [9.968, 1.146, 5.434], [8.768, 0.617, 12.219], [7.397, 5.68, 9.363], [4.015, 5.354, 6.316], [6.361, 6.863, 8.894], [9.177, 10.267, 5.867], [10.112, 8.209, 9.642], [6.373, 1.994, 14.574], [8.077, 5.046, 8.037], [10.226, 4.448, 13.256], [4.34, 0.638, 11.107], [4.945, 3.998, 12.096], [0.699, 8.64, 12.453], [3.134, 4.286, 10.222], [9.818, 7.82, 12.173], [4.566, 0.824, 9.507], [2.126, 8.794, 9.4], [1.738, 4.674, 9.479], [4.184, 5.686, 7.925], [2.998, 8.417, 10.706], [8.884, 2.545, 8.149], [4.571, 6.675, 5.528], [6.017, 2.934, 6.291], [1.333, 4.062, 6.532], [7.716, 2.815, 14.205], [1.977, 7.817, 11.832], [7.792, 8.881, 10.796], [3.59, 9.746, 11.365], [9.097, 10.41, 7.507], [0.68, 3.781, 12.162], [2.568, 8.235, 5.547], [3.471, 1.912, 11.586], [8.727, 3.839, 7.176], [0.68, 10.104, 11.744], [7.142, 1.081, 9.685], [7.56, 3.459, 6.086], [9.01, 7.811, 10.75], [10.188, 4.301, 6.538], [7.462, 3.323, 12.647], [1.618, 2.688, 5.697], [0.97, 7.788, 8.9], [1.434, 6.244, 9.152], [10.21, 0.86, 11.519], [4.386, 8.223, 7.624], [0.432, 2.15, 12.175], [6.209, 0.022, 7.543], [9.881, 0.908, 9.952], [0.701, 8.116, 7.365], [10.209, 9.089, 5.347], [0.596, 4.231, 10.587], [3.497, 3.541, 11.621], [6.171, 10.5, 5.913], [0.667, 1.459, 7.803], [8.507, 6.352, 10.321], [2.268, 3.946, 12.646], [4.114, 7.363, 10.153], [5.818, 1.536, 5.452], [7.659, 10.104, 5.337], [1.819, 3.884, 8.053], [4.148, 8.184, 6.001], [5.887, 1.155, 8.653], [1.2, 8.951, 6.061], [4.926, 4.071, 5.898], [9.696, 1.158, 8.393], [5.078, 9.391, 5.412], [6.738, 4.508, 10.283], [6.508, 4.411, 11.897], [1.77, 10.483, 6.073], [5.759, 2.565, 7.862], [8.548, 6.776, 15.415], [3.962, 3.015, 22.216], [-0.039, 10.018, 20.628], [8.616, 6.136, 18.003], [6.255, 6.362, 16.908], [5.46, 10.046, 18.493], [6.628, 8.264, 21.113], [0.588, 6.627, 16.674], [3.964, 6.513, 22.215], [2.818, 1.265, 22.638], [0.894, 4.822, 18.918], [5.261, 8.263, 22.585], [3.912, 4.831, 17.991], [-0.036, 6.517, 20.627], [5.212, 10.017, 20.629], [8.745, 3.376, 18.169], [0.009, 4.764, 22.582], [7.738, 3.014, 20.824], [7.74, 6.515, 20.822], [4.987, 6.498, 18.488], [6.582, 8.164, 18.986], [9.362, 8.737, 17.898], [0.462, 3.799, 16.22], [7.441, 4.478, 17.321], [5.081, 5.04, 14.771], [1.258, 1.346, 19.039], [8.068, 4.765, 22.635], [-0.007, 6.638, 18.56], [5.209, 3.016, 20.629], [2.82, 8.266, 22.637], [1.342, 9.738, 16.57], [6.026, 7.989, 14.647], [-0.042, 3.014, 20.625], [9.213, 3.014, 22.212], [2.817, 4.765, 22.64], [4.299, 8.339, 17.844], [5.259, 4.764, 22.585], [9.216, 10.014, 22.216], [6.331, 1.302, 19.061], [9.213, 6.514, 22.213], [0.012, 1.266, 22.584], [10.126, 5.333, 15.081], [1.377, 4.765, 21.112], [2.49, 10.016, 20.825], [0.389, 10.094, 18.266], [5.212, 6.514, 20.628], [4.253, 10.225, 15.196], [6.443, 9.509, 16.809], [6.289, 4.695, 19.001], [8.07, 1.267, 22.64], [3.964, 10.015, 22.214], [6.627, 1.265, 21.114], [6.811, 5.839, 12.581], [7.788, 7.878, 17.118], [6.636, 6.109, 14.504], [5.909, 3.112, 16.905], [2.487, 3.016, 20.827], [2.491, 6.514, 20.825], [4.776, 1.604, 15.665], [5.26, 1.266, 22.587], [1.376, 1.264, 21.11], [1.56, 7.989, 15.547], [1.189, 8.243, 19.011], [7.739, 10.015, 20.832], [1.378, 8.265, 21.111], [4.279, 1.156, 17.681], [8.07, 8.262, 22.639], [0.011, 8.266, 22.584], [6.626, 4.765, 21.111], [7.865, 4.268, 15.166], [0.122, 2.975, 18.277], [4.915, 2.956, 18.567], [3.423, 7.436, 15.561], [5.743, 0.468, 11.905], [4.847, 8.664, 15.799], [10.15, 1.214, 17.2], [3.088, 2.494, 15.298], [3.02, 4.863, 15.494], [7.372, 0.11, 11.196], [0.844, 9.019, 14.007], [1.26, 6.218, 14.411], [9.079, 2.052, 14.497], [0.612, 1.416, 15.172]]}, "notes_on_the_results": {"known_limit": "Where our DFT code holds a lanthanide's 4f shell in the core, it uses pslibrary's PAW files with an added f projector. That projector was set by agreement with VASP, so a repeat in VASP isn't wholly independent. "}, "run_times": ["melt and quench of 2 cells with the learned potential PET-MAD, 64 runs (155 atoms): 2,982 to 7,378 s each on 4 vCPUs (AMD EPYC, Intel Xeon).", "r²SCAN relaxation in our DFT code, 128 runs (155 atoms): 131 to 1,157 s each on 16 vCPUs (AMD EPYC, Intel Xeon).", "HSE06 single point in our DFT code, 4 runs (155 atoms): 582 to 663 s each on 16 vCPUs (AMD EPYC)."]}